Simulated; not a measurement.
{"formula": "PbTi2O6", "space_group": "C2/m", "property": "point defect", "of": {"defect": "Nb on Ti's site"}, "method": {"name": "HSE06 supercell at one k-point, with the atoms held where r²SCAN left them after a search in PBEsol, and corrected for its size", "program": "VASP 6.6.1, with our DFT code for the band gap and the permittivities, and pydefect 0.10.1 for the correction"}, "notes": ["Charges from +1 to −1 were calculated, in a supercell of 72 atoms whose images lie 9.8 Å apart. There, at one mean-value k-point, away from Γ, VASP relaxed ten defect structures with PBEsol, and then, with r²SCAN, the best at each charge that the defect held. A relaxation stops, often at its first step in the second functional, once it is predicted to gain under 4 meV more in the first or 8 meV in the second, and that gain is counted. One that runs out of steps may have up to 50 meV left. The size correction (after Kumagai and Oba) uses a static permittivity of 19 to 50 by axis.", "Only the nearest neighbours are listed, so longer bonds may be left out.", "A shallow level's depth isn't the hybrid's own, since the model takes its mass and permittivity from the study in r²SCAN.", "The remaining notes are on the crystal's structure and ground state.", "The gap in r²SCAN is typically 20 to 30% too narrow, by our tests."], "caution": "Some of these results are doubtful; see the notes after them.", "structure": {"cell": {"a": 9.827, "b": 3.657, "c": 6.711, "beta": 115.84}, "sites": [["Pb", "2a", 0, 0, 0], ["Ti", "4i", 0.177, 0, 0.6155], ["O", "4i", 0.0156, 0, 0.6932], ["O", "4i", 0.2899, 0, 0.4145], ["O", "4i", 0.3484, 0, 0.8946]], "relaxed_in": "r²SCAN", "starting_structure": "a calculated one, made by putting other elements into a structure from the Materials Project or the Crystallography Open Database and relaxing it with the learned potential PET-OMat"}, "values": {"host_band_gap_eV": 2.22, "stable_charges": [1, 0], "transition_levels": [{"charges": "+1/0", "above_valence_band_eV": 2.22, "below_conduction_band_eV": 0.0, "kind": "shallow donor"}]}, "ground_state": {"method": "r²SCAN", "program": "our DFT code", "energy_above_hull_meV_per_atom": 17, "magnetic_order": "none"}, "notes_on_the_results": {"notes": ["VASP then ran HSE06 on two of the defect's structures and on the perfect cell, with the atoms held. Those are the states that were stable in r²SCAN or might become so, with any other spin that lay lowest in PBEsol but that neither of the two could hold, and the hybrid hasn't tested any other charge. The valence-band top is the perfect cell's highest level, moved by r²SCAN's step from its k-point to the true top, and the gap of 2.2 eV is HSE06's by our DFT code. These values leave out spin–orbit coupling, which widens the ground state's gap by 0.02 eV.", "As the Fermi level rises through the gap, the defect's charge goes from +1 to 0. (+1/0) is shallow: no deeper state of its electron was found, and a hydrogen-like model with a calculated band mass of 0.67 free-electron masses binds it by under 0.01 eV. No negative state was found to be stable in the gap.", "Counting from the valence-band top, the study from r²SCAN's energies, in the same gap, has (+1/0) shallow, under 0.01 eV from the conduction-band bottom by a hydrogen-like model.", "At a charge of +1, it has 6 O at 1.92 to 2.17 Å, where Ti had 6 O at 1.87 to 2.11 Å.", "In HSE06 some of the charge is in a band at a charge of 0, so that state is left out.", "Where Nb has a partly filled d or f shell, its levels are less sure, since its structures and spins come from semilocal functionals, and a hybrid too can misplace such a shell. At a charge of −1 the extra electrons spread widely from each of the search's usual starting structures that settled in PBEsol, whose conduction band lies too low. So four distorted starting structures were relaxed again at a k-point where that band lies 0.61 eV higher. None gave a settled structure with those electrons localised in the gap. A DX centre isn't ruled out.", "These further numbers aren't settled. A state at a charge of 0 isn't counted, since some of the charge is in a band. If it is counted, then by HSE06's own states, at +1 and 0, (+1/0) lies 0.11 eV inside the conduction band. The energy of so spread an electron depends on the cell. At its one k-point, the perfect crystal's lowest empty level lies 0.29 eV above the conduction-band bottom, and the electron gains up to 0.15 eV by exchange with itself."], "on_the_method": {"known_error": "Twenty donors' levels were 0.13 eV from measured ones on average, but the eight deeper than 0.1 eV were 0.3 off and the worst 1.2."}}, "run_times": {"this_property": ["Our DFT code, r²SCAN single point (9 atoms, 100 k-points): 9 s on 4 vCPUs (Intel Xeon Platinum 8488C).", "Our DFT code, HSE06 single point with band energies (9 atoms, 144 k-points, bands at 1 k-point): 53 s on 16 vCPUs (AMD EPYC).", "Our DFT code, r²SCAN single point with band energies (9 atoms, 225 k-points, bands at 4 k-points): 12 s on 4 vCPUs (AMD EPYC).", "Our DFT code, r²SCAN DFPT Γ-point phonons, permittivity and Born charges with their ground state (9 atoms, 144 k-points, further k-points of its own for the field's response): 31 s on 16 vCPUs (AMD EPYC).", "pydefect, finite-size charge corrections, 10 runs: 2 to 4 s each on 4 vCPUs, summing to 22 s.", "Its runs, timed or not, include those on the perfect crystal, and the semilocal search for the defect's structures."]}}